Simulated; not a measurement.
{"formula": "Cs2PdSe8", "space_group": "I4_1/acd", "property": "relaxed structure and ground state", "method": {"name": "revPBE+D3", "program": "dft", "in_general": "The crystal is relaxed with density functional theory in a plane-wave PAW code, using revPBE+D3, with spin. That is revPBE, a GGA functional, with the D3(BJ) correction for dispersion forces. DFT starts from a learned potential's guess (PET-MAD or PET-OMat) where that lies near the starting structure, and from the starting structure too where the guess goes far. A few collinear magnetic orders are tried wherever a moment survives, and the relaxation keeps the starting symmetry unless such an order lowers it. All this is at 0 K, for perfectly ordered crystals, without zero-point energy, spin–orbit coupling or a Hubbard U."}, "structure": {"origin_choice": 2, "cell": {"a": 14.883, "c": 12.807}, "sites": [["Cs", "16f", 0.1134, 0.3634, 0.125], ["Pd", "8a", 0, 0.25, 0.375], ["Se", "32g", 0.0325, 0.0887, 0.8862], ["Se", "32g", 0.0971, 0.0025, 0.3439]], "relaxed_in": "revPBE+D3", "starting_structure": "a calculated one from the Materials Project", "before_relaxation": {"space_group": "I4_1/acd", "origin_choice": 2, "cell": {"a": 15.221, "c": 13.165}, "sites": [["Cs", "16f", 0.1156, 0.3656, 0.125], ["Pd", "8a", 0, 0.25, 0.375], ["Se", "32g", 0.0289, 0.0917, 0.8841], ["Se", "32g", 0.0928, 0.0047, 0.3404]]}}, "values": {"volume_Å3_per_atom": 32.23, "density_g_per_cm3": 4.7, "formation_energy_eV_per_atom": -0.418, "band_gap_eV": 1.17, "least_direct_gap_eV": 1.17, "magnetic_order": "none"}, "notes_on_the_results": {"notes": ["Relaxed Cs₂PdSe₈: space group I4_1/acd, 44 atoms in the primitive cell, 32.23 Å³ per atom, 4.70 g/cm³", "Neighbours: Cs has 10 Se at 3.57 to 4.12 Å and 2 Pd at 3.99 Å [4 more Se at 4.65 to 4.77 Å]. Pd has 4 Se at 2.45 Å [PdSe₄ square]. Se1 has 1 Se at 2.38 Å, 1 Pd at 2.45 Å (Se–Se–Pd 111°) and 3 Cs (1 at 3.57, 1 at 3.63 and 1 at 3.82 Å). Se2 has 2 Se at 2.38 and 2.41 Å (104° apart) and 2 Cs at 3.78 and 4.12 Å.", "Formation energy: −0.418 eV per atom, from bcc Cs (space group Im-3m), fcc Pd (space group Fm-3m) and trigonal Se (space group P3_121).", "Magnetism: no moments survive from a start with parallel spins.", "Band gap (revPBE+D3): 1.17 eV, direct, at a point near k = (1, 0, 0.07). Here k is in the reciprocal axes of the conventional cell."]}, "run_times": {"this_calculation": ["The learned potential PET-MAD, first guess at the structure, which DFT may not use (44 atoms): 11 s on 4 vCPUs (Intel Xeon).", "revPBE+D3 single point, 2 runs (44 atoms): 33 s (3×3×3 k-mesh) and 59 s (2×2×2 k-mesh, spin-polarised) on 4 vCPUs (AMD EPYC).", "revPBE+D3 relaxation (44 atoms, 2×2×2 k-mesh, 6 steps): 20 s on 16 vCPUs (AMD EPYC).", "revPBE+D3 single point with band energies, 3 runs (44 atoms, 2×2×2 k-mesh): from 23 s (bands at 11 k-points) to 49 s (bands at 10 k-points) on 16 vCPUs, summing to 1.9 min.", "s-dftd3, D3 dispersion energies at several volumes (44 atoms): 1 s on 4 vCPUs (Intel Xeon).", "Together these used 42 vCPU-minutes."]}}